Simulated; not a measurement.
{"formula": "Ba5SrPd4", "space_group": "C2/m", "property": "magnetic ground state among collinear orders", "method": {"name": "r²SCAN", "program": "dft", "known_error": "On metals with no moment on V to Ni or in an f shell in our tests, it told rightly whether a magnet has a net moment or is an antiferromagnet in 4 of 7, gave moments to 7 of 18 that have no magnetic order, and made weak magnets' moments several times too large. Its competing phases and elements may have used any of our builds. Put on one zero, their energies agreed within 0.13 meV per atom in nine of ten, but about one magnetic run in fifty ended in another state."}, "caution": "Some of these results are doubtful; see the notes after them.", "values": {"magnetic_order": "ferromagnetic", "kind_of_order_is_decided_in_this_method": false, "net_moment_μB_per_formula_unit": 0.61, "magnetisation_T": 0.018, "spin_polarisation_at_fermi_level_percent": -16, "list_of_orders": [{"order": "parallel spins", "energy_meV_per_magnetic_atom": 0}, {"order": "no moments", "energy_meV_per_magnetic_atom": 5.2}]}, "structure": {"cell": {"a": 19.755, "b": 4.57, "c": 9.039, "beta": 104.01}, "sites": [["Ba", "2a", 0, 0, 0], ["Ba", "4i", 0.3357, 0, 0.6472], ["Ba", "4i", 0.3397, 0, 0.1784], ["Sr", "2c", 0, 0, 0.5], ["Pd", "4i", 0.1682, 0, 0.5955], ["Pd", "4i", 0.4996, 0, 0.7509]], "relaxed_in": "r²SCAN", "starting_structure": "a calculated one from the Alexandria database"}, "ground_state": {"method": "r²SCAN", "program": "dft", "energy_above_hull_meV_per_atom": 53}, "notes_on_the_results": {"notes": ["By their coarse meshes of k-points, the list's energies can be several meV off.", "The polarisation is averaged over about 0.1 eV, and is negative since it favours the minority spin.", "The magnetic order is undecided, since no order with opposed spins was tried. The values are for parallel spins. The moment lies between the atoms. DFT often gives a metal weak moments that the real one lacks, so this one's may not be real.", "This is the lowest state found from two collinear starts. The list's distances and energies, per Pd, are from rougher runs with fewer k-points, on the structure relaxed from parallel spins. With the two compared states relaxed and with the full k-points, the best other state lies 4.4 meV per Pd higher. Most of the moment lies outside the spheres of the atoms that count as magnetic, so these energies aren't couplings between those atoms' spins."]}}